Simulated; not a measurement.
{"material": "amorphous Y₀.₉Nb₀.₁O₀.₉₇N₀.₄₂ on GaN", "family": "amorphous insulators on GaN and silicon carbide", "design": {"channel": "GaN", "host": "Y", "guest": "Nb", "share": 0.1, "nitrogen": 0.3}, "what": "one cell of amorphous Y₀.₉Nb₀.₁O₀.₉₇N₀.₄₂", "formula": "Nb4Y37N17O40", "method": "Quenched from the melt with the learned potential PET-MAD, which also gave the vibrations, and relaxed with its cell in r²SCAN (our DFT code). The gap with vibrations is from one snapshot, so its difference from the gap at rest is noisy. A gap is at Γ. It passes over one filled level for every 20 anions, and up to as many empty ones that are spread over fewer than ten atoms. The optical permittivity is from r²SCAN in VASP.", "check_against_measurements": {"summary": "Barriers for holes were compared with 18 photoemission values from three groups, mostly of simple oxides on GaN. A change of insulator within one group's values was 0.63 eV off, against 1.03 eV for predicting no change, but among the metal oxides alone it was hardly better than predicting no change. Barriers for electrons failed the same check (1.6 eV off, no better than no change), and oxynitrides, the interface's own dipole and the other properties are unchecked.", "properties": {"barrier for holes": {"bar": "missed, with an error in a change of 0.63 eV, where 0.5 was allowed and predicting no change gives 1.03", "least_change_taken_as_resolved": "0.65 eV"}}, "failed": {"barrier for electrons": "an error in a change of 1.63 eV, against a bar of 0.50 and 1.60 for predicting no change"}}, "known_limit": "Against 12 measured cases on GaN and SiC, ten of this method's conduction edges were within about 0.8 eV, as often high as low. MgO's was about 3 eV too low, and that of an oxide of Al and Ti 1.5 eV too high. So a change in the barrier for electrons between insulators was no better than predicting none.", "caveats": ["By our own rule, a cell is partly crystallised if its cations' strongest Bragg peak is over half a perfect crystal's. Glassy ones have 0.15 to 0.4 of it, and some lie between.", "The hybrid's gaps of these glasses can miss those of real films by about 2 eV either way. Silica's is 9.9 eV against a measured 8.9 (Afanas'ev and Stesmans, 2000), and MgO's barriers on GaN are 2.3 eV for holes and 0.1 for electrons, against a measured 1.2 and 2.8 (Supardan and colleagues, 2019)."], "quench_ps": 13.8, "partly_crystallised": false, "density_g_cm3": 4.963, "optical_permittivity_zz": 4.651, "gap_ev": {"r2scan": 2.873, "hse06": 3.586, "dielectric_dependent_pbe0": 4.054, "dielectric_dependent_pbe0_with_vibrations": 3.908}, "cations": {"Nb": {"anions_around": 4.75, "median_bond_angstrom": 1.974}, "Y": {"anions_around": 5.73, "median_bond_angstrom": 2.301}}, "largest_force_left_ev_angstrom": 0.457, "structure_from_learned_potential": {"lattice_angstrom": [[11.58, 0.0, 0.0], [0.0, 11.58, 0.0], [0.0, 0.0, 11.58]], "sites_fractional": [["N", 0.553, 0.992, 0.5884], ["Y", 0.8281, 0.2585, 0.189], ["Y", 0.1102, 0.4559, 0.425], ["Y", 0.6848, 0.1068, 0.6866], ["N", 0.5814, 0.5897, 0.9348], ["O", 0.1444, 0.5893, 0.5383], ["Y", 0.7275, 0.9671, 0.3257], ["Y", 0.7068, 0.7462, 0.8521], ["Y", 0.4269, 0.961, 0.7481], ["Y", 0.786, 0.3629, 0.5991], ["O", 0.64, 0.8738, 0.1689], ["N", 0.1133, 0.8206, 0.4057], ["Y", 0.2514, 0.2198, 0.3516], ["Y", 0.2745, 0.6675, 0.6454], ["N", 0.8828, 0.6912, 0.4961], ["O", 0.7827, 0.1833, 0.5492], ["O", 0.9346, 0.663, 0.0221], ["O", 0.7825, 0.882, 0.9737], ["Y", 0.6437, 0.4844, 0.1122], ["O", 0.0829, 0.0658, 0.625], ["Y", 0.8251, 0.5326, 0.3683], ["Nb", 0.9552, 0.7882, 0.388], ["O", 0.3981, 0.8021, 0.3537], ["O", 0.673, 0.4897, 0.5037], ["N", 0.9358, 0.4355, 0.5001], ["Y", 0.7931, 0.8301, 0.6102], ["O", 0.3286, 0.8525, 0.6161], ["O", 0.8755, 0.9302, 0.4676], ["N", 0.8773, 0.7363, 0.7534], ["Y", 0.414, 0.7293, 0.9456], ["Y", 0.1476, 0.1741, 0.7576], ["O", 0.7777, 0.3781, 0.0139], ["Y", 0.0235, 0.5395, 0.1403], ["O", 0.4362, 0.6184, 0.5424], ["N", 0.1025, 0.1032, 0.3777], ["O", 0.772, 0.256, 0.7821], ["Y", 0.8181, 0.7655, 0.1283], ["O", 0.5449, 0.8543, 0.8785], ["O", 0.9969, 0.2101, 0.8626], ["N", 0.4866, 0.3546, 0.0173], ["Y", 0.3741, 0.3096, 0.6432], ["Y", 0.899, 0.0362, 0.9108], ["O", 0.4858, 0.5419, 0.2356], ["Y", 0.389, 0.1967, 0.9205], ["N", 0.4249, 0.0688, 0.0711], ["Nb", 0.1938, 0.4932, 0.8796], ["O", 0.0484, 0.9301, 0.938], ["O", 0.714, 0.6287, 0.2071], ["Nb", 0.501, 0.1041, 0.4668], ["O", 0.2122, 0.1337, 0.939], ["O", 0.555, 0.1105, 0.8473], ["Y", 0.231, 0.9594, 0.0041], ["N", 0.5299, 0.391, 0.7641], ["O", 0.2376, 0.3346, 0.5034], ["O", 0.6456, 0.8051, 0.4029], ["O", 0.8468, 0.4803, 0.7341], ["N", 0.5123, 0.2621, 0.5195], ["N", 0.3488, 0.0601, 0.415], ["Y", 0.5395, 0.2136, 0.1801], ["N", 0.1293, 0.6134, 0.7851], ["N", 0.2616, 0.3556, 0.8144], ["N", 0.0696, 0.4366, 0.974], ["O", 0.857, 0.1144, 0.3082], ["O", 0.9324, 0.4166, 0.2399], ["Y", 0.4991, 0.8093, 0.5183], ["Y", 0.4044, 0.9684, 0.2403], ["Y", 0.6504, 0.2696, 0.9157], ["Y", 0.5399, 0.4109, 0.3834], ["N", 0.6669, 0.3523, 0.2534], ["Y", 0.5698, 0.5631, 0.6513], ["Y", 0.97, 0.5903, 0.638], ["O", 0.202, 0.9258, 0.1869], ["Y", 0.0135, 0.7497, 0.8771], ["O", 0.3155, 0.5457, 0.991], ["Y", 0.549, 0.7254, 0.2505], ["O", 0.3925, 0.7856, 0.1245], ["Y", 0.3337, 0.448, 0.1641], ["Y", 0.1035, 0.2525, 0.0369], ["O", 0.3049, 0.8599, 0.8686], ["Y", 0.2383, 0.75, 0.2705], ["N", 0.5649, 0.0723, 0.3156], ["O", 0.1902, 0.5645, 0.2424], ["O", 0.3926, 0.5991, 0.7828], ["O", 0.8055, 0.9845, 0.7462], ["O", 0.6945, 0.1478, 0.0607], ["O", 0.8921, 0.8837, 0.247], ["Y", 0.0244, 0.0215, 0.2316], ["O", 0.3389, 0.1353, 0.7294], ["O", 0.4103, 0.3129, 0.2781], ["O", 0.6296, 0.7393, 0.6704], ["Y", 0.6029, 0.9821, 0.0108], ["Y", 0.9432, 0.1118, 0.4883], ["Nb", 0.4684, 0.4755, 0.8897], ["O", 0.1931, 0.3149, 0.1884], ["Y", 0.9017, 0.3791, 0.8729], ["O", 0.9463, 0.6637, 0.2689], ["O", 0.9677, 0.1389, 0.0907], ["Y", 0.1972, 0.9717, 0.5018]]}, "structure_after_r2scan": {"lattice_angstrom": [[11.811, -0.273, -0.648], [-0.273, 11.094, 0.069], [-0.648, 0.069, 11.634]], "sites_fractional": [["N", 0.5494, 0.9962, 0.6075], ["Y", 0.8254, 0.2725, 0.1752], ["Y", 0.1024, 0.4252, 0.4037], ["Y", 0.7146, 0.0777, 0.6812], ["N", 0.5672, 0.608, 0.9348], ["O", 0.1296, 0.5568, 0.5314], ["Y", 0.7477, 0.9852, 0.3548], ["Y", 0.6889, 0.7684, 0.8477], ["Y", 0.4247, 0.977, 0.7527], ["Y", 0.7545, 0.3178, 0.4907], ["O", 0.6838, 0.8903, 0.1934], ["N", 0.1355, 0.8176, 0.4611], ["Y", 0.2733, 0.2275, 0.3317], ["Y", 0.23, 0.6791, 0.6437], ["N", 0.9009, 0.6712, 0.493], ["O", 0.7758, 0.1238, 0.5208], ["O", 0.9135, 0.6714, 0.0269], ["O", 0.7715, 0.9034, 0.9832], ["Y", 0.637, 0.5012, 0.1052], ["O", 0.0851, 0.0745, 0.6215], ["Y", 0.8319, 0.5379, 0.3411], ["Nb", 0.9783, 0.7947, 0.4127], ["O", 0.4016, 0.7832, 0.3492], ["O", 0.7041, 0.511, 0.4812], ["N", 0.9456, 0.3611, 0.4867], ["Y", 0.7889, 0.7878, 0.5919], ["O", 0.3408, 0.8451, 0.6194], ["O", 0.8954, 0.92, 0.4877], ["N", 0.831, 0.639, 0.7434], ["Y", 0.4115, 0.7404, 0.9474], ["Y", 0.1496, 0.1956, 0.7516], ["O", 0.7683, 0.3877, 0.0049], ["Y", 0.027, 0.5536, 0.1326], ["O", 0.4812, 0.5673, 0.5339], ["N", 0.1156, 0.1246, 0.3799], ["O", 0.7653, 0.1784, 0.8421], ["Y", 0.8312, 0.79, 0.1369], ["O", 0.5394, 0.8663, 0.8772], ["O", 0.9928, 0.2237, 0.8337], ["N", 0.4834, 0.3731, 0.0161], ["Y", 0.3995, 0.3195, 0.6196], ["Y", 0.8939, 0.0339, 0.9099], ["O", 0.4996, 0.565, 0.2196], ["Y", 0.3706, 0.2028, 0.9504], ["N", 0.4081, 0.0978, 0.1081], ["Nb", 0.1823, 0.5172, 0.882], ["O", 0.0277, 0.9011, 0.9302], ["O", 0.7284, 0.6457, 0.2121], ["Nb", 0.5129, 0.1044, 0.474], ["O", 0.1921, 0.123, 0.929], ["O", 0.5081, 0.1106, 0.8857], ["Y", 0.2019, 0.9428, 0.9965], ["N", 0.5335, 0.398, 0.7707], ["O", 0.2674, 0.3458, 0.4768], ["O", 0.6539, 0.811, 0.4351], ["O", 0.7967, 0.3892, 0.6772], ["N", 0.5438, 0.2762, 0.5155], ["N", 0.3583, 0.0669, 0.4178], ["Y", 0.5447, 0.2261, 0.2067], ["N", 0.1008, 0.6177, 0.7637], ["N", 0.251, 0.3666, 0.8518], ["N", 0.0503, 0.4611, 0.9586], ["O", 0.8727, 0.1291, 0.2999], ["O", 0.9508, 0.4261, 0.2394], ["Y", 0.4949, 0.7834, 0.5347], ["Y", 0.3911, 0.9669, 0.2463], ["Y", 0.6315, 0.2623, 0.9202], ["Y", 0.5312, 0.4621, 0.393], ["N", 0.696, 0.3726, 0.2722], ["Y", 0.6542, 0.5297, 0.6608], ["Y", 0.9572, 0.5294, 0.6195], ["O", 0.1993, 0.903, 0.1893], ["Y", 0.9727, 0.7119, 0.8624], ["O", 0.2775, 0.5994, 0.0101], ["Y", 0.5696, 0.7497, 0.2605], ["O", 0.4602, 0.8368, 0.1129], ["Y", 0.3321, 0.4694, 0.1571], ["Y", 0.0995, 0.2667, 0.0079], ["O", 0.3022, 0.8801, 0.8724], ["Y", 0.2176, 0.7428, 0.312], ["N", 0.5708, 0.0654, 0.332], ["O", 0.1956, 0.5587, 0.25], ["O", 0.345, 0.5995, 0.7947], ["O", 0.804, 0.924, 0.7475], ["O", 0.6696, 0.1644, 0.0881], ["O", 0.9205, 0.8967, 0.273], ["Y", 0.0257, 0.0471, 0.229], ["O", 0.3233, 0.1463, 0.6941], ["O", 0.4202, 0.3401, 0.2778], ["O", 0.6254, 0.7299, 0.6694], ["Y", 0.5851, 0.9812, 0.0401], ["Y", 0.9666, 0.1449, 0.4835], ["Nb", 0.4591, 0.4831, 0.8741], ["O", 0.2018, 0.3135, 0.1645], ["Y", 0.8715, 0.3646, 0.8521], ["O", 0.9832, 0.6799, 0.2774], ["O", 0.9625, 0.1516, 0.0714], ["Y", 0.2145, 0.0028, 0.5242]]}, "run_times": ["r²SCAN and HSE06 on the channel's crystal in our DFT code (4 atoms): 11 s on 16 vCPUs (Intel Xeon).", "melt, quench and vibrations of the glass with PET-MAD, 6 runs (98 atoms): 1,819 to 2,368 s each on 4 vCPUs (AMD EPYC).", "r²SCAN relaxation of the glass in our DFT code, 6 runs (98 atoms): 148 to 951 s each on 16 vCPUs (Intel Xeon).", "levels of the glass in our DFT code, once with HSE06 and twice with dielectric-dependent PBE0, 6 runs (98 atoms): 269 to 568 s each on 16 vCPUs (Intel Xeon).", "melt and quench of the insulator on the channel with PET-MAD, 10 runs (276 atoms): 1,050 to 1,590 s each on 16 vCPUs (AMD EPYC).", "r²SCAN relaxation of the stack in our DFT code, 10 runs (366 atoms): 357 to 1,504 s each on 16 vCPUs (AMD EPYC, Intel Xeon)."]}